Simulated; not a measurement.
{"formula": "Na5Ce3S8", "space_group": "R-3m", "property": "altermagnetism and spin splitting", "method": {"name": "r²SCAN", "program": "dft", "known_error": "Its classing of a given order agreed with a second analysis for all 137 antiferromagnets in our tests, so it is as sure as the calculated order and structure."}, "notes": ["The remaining notes are on the crystal's structure and ground state.", "r²SCAN leaves the 4f electron of trivalent Ce at the Fermi level, which can make an insulator a metal. A partly filled 4f shell has several states in r²SCAN, and a calculation can end in one that is up to 0.1 eV per atom above the lowest.", "r²SCAN can give a metal moments that are too large, or that the real one lacks, and can choose the wrong order."], "caution": "The crystal's structure or ground state is in some doubt; see the notes after the results.", "values": {"is_altermagnet": false, "largest_spin_moment_within_a_sphere_μB": 0.39}, "structure": {"cell": {"a": 8.166, "c": 19.667}, "sites": [["Na", "3a", 0, 0, 0], ["Na", "3b", 0, 0, 0.5], ["Na", "9d", 0.5, 0, 0.5], ["Ce", "9e", 0.5, 0, 0], ["S", "6c", 0, 0, 0.2548], ["S", "18h", 0.1593, 0.8407, 0.5906]], "relaxed_in": "r²SCAN", "starting_structure": "a calculated one from the Alexandria database"}, "ground_state": {"method": "r²SCAN", "program": "dft", "energy_above_hull_meV_per_atom": 13, "magnetic_order": "antiferromagnetic", "kind_of_order_is_decided_in_this_method": false}, "notes_on_the_results": {"notes": ["In the calculated order, spins are parallel out to 4.08 Å, and opposed in all of the Ce–Ce pairs at 6.97 Å and in none at 7.07 Å. The real crystal's pattern can be another.", "It isn't an altermagnet, since a translation takes one spin's atoms to the other's, which makes the two spins' bands the same at every k-point. None of the orders that were searched is one.", "The remaining notes are on the crystal's structure and ground state.", "The magnetic order is undecided, since the lowest states are too close to rank with confidence."]}}